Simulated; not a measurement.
{"film": "Ni2Si", "face": "δ-Ni₂Si(100)", "precursor": "Ni(tmeda)Cl2", "co_reactants": ["SiH4"], "abbreviations": {"tmeda": "tetramethylethylenediamine, C6H16N2"}, "about": "A calculated cycle of thermal atomic layer deposition (ALD), in growth on one face of the film itself, so it says nothing of nucleation on another material. Its values are calculated, and use a measurement only where they say so. The precursor and the process may never have been tried, and volatility wasn't calculated. * marks an adsorbed species, (g) a gas and (s) a solid. Formulas show which atoms are joined, and no multiple bonds.", "caveat": "In rev-vdW-DF2's tests of this slab with Cl, CO and an adatom, a finer k-mesh than the energies' moved an energy of adsorption by up to 0.007 eV (0.5%), a wider cell (where the site was the same) by 0.009 eV (0.7%), and more held layers by 0.07 eV (5.0%), where the percentages are of those energies' mean size. The film is taken to be this form of the crystal, though it may grow in another, or be amorphous.", "series": ["Thermal ALD on δ-Ni₂Si(100) with SiH4, in which the metal's precursor changes", "Thermal ALD on δ-Ni₂Si(100) from Ni(tmeda)Cl2, in which the co-reactant changes", "Thermal ALD from Ni(tmeda)Cl2 and SiH4, in which the film or its face changes"], "conditions": "Ni(tmeda)Cl2 at 10 Pa for 2 s, then SiH4 at 100 Pa for 10 s, each followed by 5 s in vacuum.", "method": {"slab": "The slab was cut from the crystal at rev-vdW-DF2's lattice (a = 5.016, b = 3.715, c = 7.040 Å), and is 6.9 Å thick, with its lowest 44% of atoms held and Ni outermost. In rev-vdW-DF2 it had the lowest surface energy, by only 1 to 3%, of 57 endings of 9 low-index faces that aren't polar, each in its smallest cell, at chemical potentials midway between those of the film's equilibria with its two neighbouring solids.", "dft": "Plane-wave PAW DFT in our DFT code. Each adsorbed fragment and each step was calculated alone on a slab about 11 to 14 Å wide. Learned potentials proposed poses and paths, and rev-vdW-DF2 gave the structures and the adsorbates' harmonic vibrations. r²SCAN+rVV10, optB88-vdW and RPBE are single points on those. optB88-vdW is close kin to rev-vdW-DF2, so their agreement shows little. RPBE has no dispersion, and can leave a molecule unbound on those structures, which acts as a false barrier to its landing, so its kinetics means little for bulky precursors.", "network": "The steps were listed by rule: the loss of each ligand, the scissions of small fragments, chosen transfers of H and of ligands, and the ways to volatile products. A step outside that list may be faster. A metal complex or silane that any of our cycles doses is taken only in the pose in which it lands, even where a step makes it on the face. Some have a form that is lower by 0.2 to about 2 eV, so such a step can be far too slow. A larger ligand breaks down only by the one or two routes that a rough search with the learned potential PET-MAD found easiest, and takes H in one order. That choice matters: for one Ru precursor, adding other cycles' carbon fragments cut the growth 7 to 600 times, and the precursor's own deposition thousands of times.", "rates": "Harmonic transition-state theory, on the adsorbates' own modes less a saddle's lowest, with those under 50 cm⁻¹ raised to that, and ideal gases with their full entropy. There's no tunnelling, and equivalent paths count once. Diffusion and a molecule's landing in its adsorbed state are assumed to have no barrier. An atom joins or leaves a solid, with no barrier, as a bare adatom. On a flat face a lone one usually lies well above the solid, so the last ligand may leave more easily at a real step or island. A metal atom can also do so with one of the face's O, as at a kink, and in a further run with one halogen. Either can give etching, which may or may not be real. Where DFT's layers of a compound film's own elements, or of Al or Zn, gather into islands, atoms also pass straight between those and the solids, which can speed etching as well as growth, though a step's values are a lone adatom's. Other atoms first have to leave theirs.", "simulation": "Our own mean-field rate equations, with 15 sites a nm² and nothing fitted to measurements, ran from the clean face for up to 100 cycles. Residues can go on building up for thousands, so even a growth that isn't marked as still changing may later fall, or stop. By-products never return, one with a metal, Si or B but no C or H leaves no faster than its vapour pressure in that functional allows (where it isn't also a reactant, and the calculated solids and 100 Pa of O2 can make it up; RPBE's is often many powers of ten above the others', and can give false etching), and the face keeps its structure. In a cycle, residues stay on top and block the face, and a solid that their chemical potentials favour is only noted. The precursor was also run by itself, on the steps that all its cycles on this face share, and once more with its metal's carbides, nitrides, oxides and phosphides free to grow and one atomic layer of the film within reach. Any carbon of its own can also become graphite, with no barrier, in a third such run, and in no other. In those three its own O, and its N except on a nitride, are crowded as its other fragments are. No other solid has a surface of its own, so the model can miss the growth of an oxide that ends a real window. The cycles ended sooner only where they repeated exactly, or were very slow to integrate. Any others are marked as still changing if their deposit varied by over 5% plus 0.005 atoms a nm² in the last 30, unless they swing. A swing's mean can depend on the time steps. The metal and each calculated compound of the film's two elements can grow, with no barrier to nucleation or to mixing, though a bare metal atom reaches a compound only through its pure solid, and one atomic layer of the earlier film can react in each cycle, or in the whole of a reactant's run by itself. Many windows rest on that depth. Si or B that nothing takes up stays adsorbed, so its dose limits itself by assumption. Bare foreign adatoms that are under 1e-20 a site name no solid, unless the face also holds islands of them, or bare carbon chains.", "crowding": "A fragment's binding weakens as in DFT's layers of it, or of one with the same two or more atoms other than H, and steeply beyond the densest, which a small cell can make too sharp for a large ligand. Any other, and NH3, is raised by the layer's spreading pressure times its van der Waals footprint, and if it's volatile by at most its binding. Any attraction in DFT's layers is left out, unless single atoms gather into islands. A gas with a calculated vapour pressure counts as volatile above 1e-4 Pa, a sharp switch that can itself start or stop the growth. Only this cycle's own layers lend their curves, so another cycle on this face may crowd the same fragment differently. A molecule that may lie on top of the layer takes almost no room, so one that evaporates slowly can pile up past a layer. A metal complex's saddle is raised as its reactants are, and any other by the mean of its two sides. There are no hydrogen bonds between unlike species, so NH3 and H2O are hindered too much. In 5678 of our rev-vdW-DF2 calculations of a fragment or a saddle in a layer of another, made after this rule was chosen, the mean rise was 0.52 eV, and 0.80 eV by this rule, whose mean error was 0.50 eV (77% of the rises' mean size). 40% of those layers were of O, CO, Cl or F, and 75% on pure metals. A full layer can jam, since a step's products need their whole size in it, which can give a false lack of growth. Growth can be very sensitive to those sizes: making one residue 7% smaller cut one cycle's a hundredfold, and giving fragments that differ only in H their own sizes, in place of one, moved some onsets by over 200 K, in several functionals alike. The model also assumes that H crowds only H, that bare metal atoms crowd only each other, that a co-reactant's own O, N, halogen, Si, B, Al or Zn species crowd only each other (but for O beside a halide or oxide precursor), and that all the rest crowd each other. In DFT's layers those groups do crowd each other. The assumption stands in for a real layer's defects and for reactions on top of it, so the groups' amounts can add up to more than a real face holds. One further run has a single group. Where a layer was calculated in two cells, and its lone fragment binds more strongly in the wider one than in the narrower, that gain is left out, as is any smaller repulsion."}, "checks_against_measurements": ["This model missed our pass mark against published processes (70% of each outcome right, and temperatures within 50 K, better than guessing their median and 75% in order). So did an earlier version, whose cases guided its changes. It ran at its own doses, on flat faces, and is fitted to no case, but wasn't built blind to any. Growth counted, self-limited or not, at any temperature that the paper tried, unless one foreign solid stayed favoured. The figures are rev-vdW-DF2's. Its new cases are too few for a pass. Of 6 processes that grew the metal, it grew it in 3, but all of those are just old cases with one more dose. In 6 that grew an oxide or a nitride, it grew no metal, but nothing else either. For 7 precursors, its temperatures of decomposition were a mean 219 K from the published ones (42% of the absolute temperature; +162 K with its sign), or 120 K (23%; +40 K) if their carbon can become graphite, against 85 K for guessing their median. Many of the published ones are only upper bounds, and one is disputed. On the old cases, which are no test of the changes, it grew the metal in 19 of the 24 that did (RPBE in 4, and rev-vdW-DF2 in 2 if every adsorbate crowds every other), and wrongly in 3 of the 11 that didn't. It was off by 78 K (16%; +58 K) in 18 lowest reported temperatures of growth, against 47 K for guessing, and by 267 K (50%; +255 K) in 8 of decomposition, or 126 K (24%; +37 K) with graphite, against 86 K. Temperatures outside 50 to 650 °C count as those ends, and without graphite 9 of the 15 precursors didn't decompose below 650 °C. Most of the processes that grew the metal burn the ligands of Ru, Rh or Ir, and none confirms the model's growth from a chloride, or of a silicide or an aluminide.", "Against the tabulated enthalpies of 26 whole reactions of 12 precursors (halides, carbonyls and RuO₄), for each molecule of precursor, the mean absolute error was 1.57 eV (47% of the mean size) in rev-vdW-DF2, 1.59 (47%) in r²SCAN+rVV10, 1.94 (57%) in optB88-vdW and 1.76 (52%) in RPBE. Every one was too far uphill in every method, so the methods' spread doesn't show this error. VASP repeated three of them in all but RPBE, and was a further 0.05 to 0.36 eV uphill (2% to 13% of the error). In rev-vdW-DF2, 93 differences between them of over 0.3 eV (5.1 on average) were 15% off, and 95% had the right sign. So rev-vdW-DF2 missed our pass mark (0.5 eV and 15%). For 3 that burn two precursors' ligands, the mean absolute error was 5.53 eV (8.9% of the mean size) in rev-vdW-DF2, 4.46 (7.1%) in r²SCAN+rVV10, 5.67 (9.1%) in optB88-vdW and 4.88 (7.8%) in RPBE. So rev-vdW-DF2 missed our pass mark (the same).", "Against 15 barriers of small molecules on Ru, Rh, Ir and NiAl, derived from measurements (three are those of functionals that match molecular beams, one of them RPBE), the mean absolute error was 0.41 eV (46% of the mean size) in rev-vdW-DF2, 0.50 (55%) in r²SCAN+rVV10, 0.35 (39%) in optB88-vdW and 0.16 (18%) in RPBE. On average rev-vdW-DF2 put the 7 from the gas 0.56 eV (77%) too low, the 5 splittings on the surface 0.29 eV (31%) too low and the 3 recombinations 0.28 eV (22%) too high. In rev-vdW-DF2, 29 differences between them of over 0.2 eV (0.87 on average) were 58% off, and 86% had the right sign. So rev-vdW-DF2 missed our pass mark (0.2 eV and 25%, with differences under 50% off and 85% right in sign). RPBE met it. Trends between faces are barely tested. No measured case had a halogen, a precursor or a large ligand, or was on Mo or a silicide.", "Against 9 binding energies of H, O and small molecules on Ru, Rh and Ir, derived from measurements, the mean absolute error was 0.33 eV (29% of the mean size) in rev-vdW-DF2, 0.49 (43%) in r²SCAN+rVV10, 0.33 (29%) in optB88-vdW and 0.29 (25%) in RPBE. In rev-vdW-DF2, all of them were too strong. RPBE's error is mostly that of NH₃ and two alkanes, which it binds too weakly or not at all. In rev-vdW-DF2, 7 differences between them of over 0.2 eV (0.61 on average) were 25% off, and 100% had the right sign. So rev-vdW-DF2 missed our pass mark (0.2 eV and 25%, with differences under 50% off and 85% right in sign). Trends between faces are barely tested. No measured case had a halogen, a precursor or a large ligand, or was on Mo or a compound."], "this_network": {"fragments": 87, "steps": {"with a saddle": 127, "with an estimated top": 2, "dropped, since a fragment of theirs falls apart by itself": 1}, "layers": 18}, "how_steps_are_given": "Each functional's list is the reaction energy and the barrier (electronic, in eV), and log10 of the rate constant per second at 200, 300 and 400 °C. All are for the bare face, and count from reactants that lie apart, so crowding changes them. A rate is the constant times each reactant's coverage, and a landing's is for one site at its dose's pressure. The bonds and the prefactor are rev-vdW-DF2's, and the prefactor goes with the electronic barrier at 300 °C. The lists of fastest steps rank only scissions, chosen transfers and desorption, and not additions or most other reverse steps, which may be faster.", "cycle": {"simulation": "rev-vdW-DF2's at 175 °C", "outcome": "self-limited growth, off the film's composition; a dose converts or removes nearly all of the main solid within reach, so the amounts may depend on that assumed depth", "its last cycle's balance for each Ni atom, to two figures, without traces but with side reactions, which an endless supply of gas can make huge": "Ni(tmeda)Cl2(g) + 2.7 SiH4(g) → NiSi2(s) + 0.99 tmeda(g) + 0.28 SiCl4(g) + 0.069 SiHCl3(g) + 0.33 SiCl2(g) + 5.3 H2(g)", "doubt": "For its gases to leave at 175 °C, the model's crowding has to weaken their binding: SiCl2's by at least 1.0 eV. On a real face they may stay, or react in another way.", "route": "One closed route along that cycle's net flows, for one unit of NiSi2. Others run beside it, so its net reaction needn't be the balance.", "net": {"reaction": "Ni(tmeda)Cl2(g) + 5/2 SiH4(g) → NiSi2(s) + tmeda(g) + 1/2 SiCl4(g) + 5 H2(g)", "electronic energy, and free energy at 200, 300 and 400 °C with each gas at 1 bar, in eV": {"rev-vdW-DF2": [-2.37, -4.26, -4.6, -4.96], "r²SCAN+rVV10": [-1.68, -3.58, -3.92, -4.27], "optB88-vdW": [-1.91, -3.8, -4.15, -4.5], "RPBE": [-2.01, -3.9, -4.25, -4.6]}, "agreement": "The functionals agree on the sign at 300 °C, where they differ by up to 0.68 eV, or 16% of its mean size.", "by_other_methods": {"about": "Enthalpy at 298 K, partly from measurement. The gases and the solid's free atoms are in each method, in Gaussians, with rev-vdW-DF2's vibrations. The atoms condense by their elements' measured enthalpies of sublimation (CRC Handbook, 2000), and a compound forms from its elements in rev-vdW-DF2. It has no spin–orbit coupling, whose lowering of a heavy atom would put deposition further downhill. No rate or simulation uses it. Against the tabulated enthalpies of 12 reductions of gaseous halides and oxides by H₂, the mean absolute error was 0.46 eV (20% of the mean size) in ωB97M-V, 0.55 (23%) in ωB97M(2) and 0.35 (15%) in CCSD(T). So ωB97M-V missed our pass mark (0.5 eV and 15%). On the 26 reactions by which the slabs' methods were checked, the mean absolute error was 0.72 eV (21% of the mean size) in ωB97M-V, 0.85 (25%) in ωB97M(2) and 0.32 (9.4%) in CCSD(T). On the 3 that burn ligands, the mean absolute error was 1.68 eV (2.7% of the mean size) in ωB97M-V, 1.68 (2.7%) in ωB97M(2) and 0.32 (2.1%) in CCSD(T) (on the 1 that gave a value). No scored case had Rh or Ir. The double hybrid ωB97M(2) can break down on Ni and Co complexes: it gives 4.0 eV for Ni(CO)4 → Ni + 4 CO, over twice CCSD(T)'s 1.9. No scored case had Co.", "enthalpy_at_25_°C_eV": {"CCSD(T)": -1.72, "ωB97M-V": -1.8, "ωB97M(2)": -1.53}}}, "doses": [{"dose": "Ni(tmeda)Cl2", "sum": "Ni(tmeda)Cl2(g) + 2 Cl* + 1/2 Si* → NiCl2* + tmeda(g) + 1/2 SiCl4(g)", "steps": [{"step": "Ni(tmeda)Cl2(g) → Ni(tmeda)Cl2*", "rev-vdW-DF2": [-2.59, 0.0, 3.7, 3.7, 3.6], "r²SCAN+rVV10": [-2.32, 0.0, 3.7, 3.7, 3.6], "optB88-vdW": [-2.69, 0.0, 3.7, 3.7, 3.6], "RPBE": [-0.89, 0.0, 3.7, 3.7, 3.6]}, {"step": "Ni(tmeda)Cl2* → NiCl2* + tmeda*", "note": "Its top isn't a converged saddle, but is held where a learned potential's was.", "rev-vdW-DF2": [-1.69, 11.0, 11.4, 11.7], "r²SCAN+rVV10": [-1.7, 0.0, 13.0, 13.1, 13.1], "optB88-vdW": [-1.54, 0.2, 11.4, 11.7, 11.9], "RPBE": [-1.35, 0.24, 11.0, 11.4, 11.6], "log10_prefactor": 13.4}, {"step": "tmeda* → tmeda(g)", "rev-vdW-DF2": [2.47, 2.47, -5.6, -1.3, 1.7], "r²SCAN+rVV10": [2.81, 2.81, -9.2, -4.2, -0.8], "optB88-vdW": [2.56, 2.56, -6.5, -2.0, 1.1], "RPBE": [0.77, 0.77, 12.6, 13.1, 13.1], "log10_prefactor": 20.5}, {"step": "Cl* + Si* → SiCl*", "times": "1/2", "rev-vdW-DF2": [0.21, 0.54, 7.1, 8.1, 8.8], "r²SCAN+rVV10": [0.26, 0.58, 6.7, 7.8, 8.5], "optB88-vdW": [0.17, 0.53, 7.2, 8.2, 8.9], "RPBE": [-0.03, 0.49, 7.6, 8.5, 9.2], "bonds_at_the_saddle": "Si–Cl 2.28 Å", "log10_prefactor": 12.8}, {"step": "SiCl* + Cl* → SiCl2*", "times": "1/2", "rev-vdW-DF2": [0.13, 0.24, 9.9, 10.3, 10.6], "r²SCAN+rVV10": [0.01, 0.18, 10.5, 10.8, 11.1], "optB88-vdW": [0.16, 0.25, 9.8, 10.2, 10.5], "RPBE": [0.35, 0.44, 7.7, 8.5, 9.1], "bonds_at_the_saddle": "Si–Cl 2.75 Å", "log10_prefactor": 12.4}, {"step": "SiCl2* + Cl* → SiCl3*", "times": "1/2", "rev-vdW-DF2": [0.22, 0.44, 7.8, 8.7, 9.2], "r²SCAN+rVV10": [0.31, 0.43, 7.9, 8.7, 9.3], "optB88-vdW": [0.08, 0.44, 7.7, 8.6, 9.2], "RPBE": [0.03, 0.42, 8.0, 8.8, 9.3], "bonds_at_the_saddle": "Si–Cl 2.92 Å", "log10_prefactor": 12.5}, {"step": "SiCl3* + Cl* → SiCl4*", "times": "1/2", "rev-vdW-DF2": [1.15, 1.55, -4.1, -1.2, 0.8], "r²SCAN+rVV10": [1.18, 1.62, -4.9, -1.9, 0.2], "optB88-vdW": [1.1, 1.54, -4.0, -1.1, 0.9], "RPBE": [1.02, 1.52, -3.9, -1.0, 1.0], "bonds_at_the_saddle": "Si–Cl 2.08 Å", "log10_prefactor": 12.4}, {"step": "SiCl4* → SiCl4(g)", "times": "1/2", "rev-vdW-DF2": [0.95, 0.95, 6.8, 8.4, 9.4], "r²SCAN+rVV10": [1.14, 1.14, 4.7, 6.6, 8.0], "optB88-vdW": [0.99, 0.99, 6.4, 8.0, 9.1], "RPBE": [-0.09, 0.0, 13.0, 13.1, 13.1], "log10_prefactor": 16.7}]}, {"dose": "SiH4", "sum": "NiCl2* + 5/2 SiH4(g) → NiSi2(s) + 5 H2(g) + 2 Cl* + 1/2 Si*", "steps": [{"step": "NiCl2* → NiCl* + Cl*", "rev-vdW-DF2": [-0.18, 0.22, 10.5, 10.9, 11.2], "r²SCAN+rVV10": [-0.25, 0.22, 10.4, 10.8, 11.1], "optB88-vdW": [-0.13, 0.24, 10.2, 10.7, 11.0], "RPBE": [-0.12, 0.22, 10.4, 10.8, 11.1], "bonds_at_the_saddle": "Ni–Cl 2.87 Å", "log10_prefactor": 12.8}, {"step": "SiH4(g) → SiH4*", "times": "5/2", "rev-vdW-DF2": [-1.7, 0.0, 5.2, 5.1, 5.1], "r²SCAN+rVV10": [-2.01, 0.0, 5.2, 5.1, 5.1], "optB88-vdW": [-1.55, 0.0, 5.2, 5.1, 5.1], "RPBE": [-1.1, 0.0, 5.2, 5.1, 5.1]}, {"step": "NiCl* → Ni* + Cl*", "rev-vdW-DF2": [0.12, 0.25, 9.9, 10.3, 10.7], "r²SCAN+rVV10": [0.35, 8.9, 9.5, 10.0], "optB88-vdW": [0.05, 0.2, 10.4, 10.8, 11.1], "RPBE": [0.07, 0.21, 10.3, 10.7, 11.0], "bonds_at_the_saddle": "Ni–Cl 3.02 Å", "log10_prefactor": 12.6}, {"step": "SiH4* → SiH3* + H*", "times": "5/2", "rev-vdW-DF2": [-0.44, 0.1, 12.1, 12.2, 12.3], "r²SCAN+rVV10": [-0.53, 0.15, 11.6, 11.8, 12.0], "optB88-vdW": [-0.3, 0.09, 12.2, 12.3, 12.4], "RPBE": [-0.38, 0.02, 13.0, 13.0, 13.0], "bonds_at_the_saddle": "Si–H 2.10 Å", "log10_prefactor": 13.1}, {"step": "SiH3* → SiH2* + H*", "times": "5/2", "rev-vdW-DF2": [0.37, 0.37, 9.9, 10.5, 11.0], "r²SCAN+rVV10": [0.43, 0.43, 9.4, 10.1, 10.7], "optB88-vdW": [0.39, 0.41, 9.6, 10.3, 10.8], "RPBE": [0.35, 0.37, 9.9, 10.5, 11.0], "bonds_at_the_saddle": "Si–H 2.37 Å", "log10_prefactor": 13.8}, {"step": "SiH2* → SiH* + H*", "times": "5/2", "rev-vdW-DF2": [0.03, 0.34, 10.3, 10.8, 11.2], "r²SCAN+rVV10": [0.02, 0.41, 9.5, 10.2, 10.7], "optB88-vdW": [0.06, 0.37, 9.9, 10.5, 10.9], "RPBE": [-0.06, 0.3, 10.6, 11.1, 11.5], "bonds_at_the_saddle": "Si–H 2.30 Å", "log10_prefactor": 13.8}, {"step": "SiH* → Si* + H*", "times": "5/2", "rev-vdW-DF2": [-0.02, 0.22, 11.4, 11.7, 12.0], "r²SCAN+rVV10": [0.17, 0.29, 10.7, 11.1, 11.5], "optB88-vdW": [0.01, 0.29, 10.7, 11.2, 11.5], "RPBE": [-0.05, 0.37, 9.9, 10.5, 10.9], "bonds_at_the_saddle": "Si–H 1.91 Å", "log10_prefactor": 13.7}, {"step": "2 H* → H2*", "times": "5", "rev-vdW-DF2": [-0.04, 0.4, 9.3, 10.1, 10.7], "r²SCAN+rVV10": [-0.05, 0.37, 9.7, 10.4, 10.9], "optB88-vdW": [-0.09, 0.4, 9.4, 10.2, 10.7], "RPBE": [-0.01, 0.47, 8.7, 9.6, 10.2], "bonds_at_the_saddle": "H–H 1.59 Å", "log10_prefactor": 13.7}, {"step": "H2* → H2(g)", "times": "5", "rev-vdW-DF2": [0.58, 0.58, 9.0, 9.9, 10.6], "r²SCAN+rVV10": [0.73, 0.73, 7.4, 8.6, 9.5], "optB88-vdW": [0.52, 0.52, 9.7, 10.5, 11.1], "RPBE": [0.37, 0.37, 11.2, 11.7, 12.1], "log10_prefactor": 15.0}, {"step": "Ni* → Ni(s)", "reaction_energy_eV": {"rev-vdW-DF2": -0.06, "r²SCAN+rVV10": -0.2, "optB88-vdW": -0.02, "RPBE": 0.08}}, {"step": "1/2 Ni(s) + Si* → 1/2 NiSi2(s)", "times": "2", "reaction_energy_eV": {"rev-vdW-DF2": -0.05, "r²SCAN+rVV10": -0.16, "optB88-vdW": -0.03, "RPBE": 0.04}}]}]}, "competing_reactions": {"fastest_steps_of_each_reactant_and_ligand": {"Ni(tmeda)Cl2*": [{"step": "Ni(tmeda)Cl2* → NiCl2* + tmeda*", "values": "as above"}, {"step": "Ni(tmeda)Cl2* → Ni(tmeda)Cl* + Cl*", "rev-vdW-DF2": [-1.38, 0.33, 10.1, 10.7, 11.2], "r²SCAN+rVV10": [-1.44, 0.03, 13.0, 13.1, 13.1], "optB88-vdW": [-1.18, 0.28, 10.6, 11.2, 11.5], "RPBE": [-0.93, 0.26, 10.9, 11.3, 11.7], "bonds_at_the_saddle": "Ni–Cl 3.02 Å", "log10_prefactor": 13.6}, {"step": "Ni(tmeda)Cl2* → Ni(CH3N(CH3)CH2CHN(CH3)CH3)Cl2* + H*", "rev-vdW-DF2": [-0.89, 0.75, 8.5, 9.6, 10.4], "r²SCAN+rVV10": [-0.89, 0.9, 6.9, 8.2, 9.2], "optB88-vdW": [-0.69, 0.86, 7.2, 8.5, 9.5], "RPBE": [-0.22, 1.0, 5.7, 7.3, 8.4], "bonds_at_the_saddle": "C–H 1.89 Å", "log10_prefactor": 16.1}, {"step": "Ni(tmeda)Cl2* → Ni(tmeda)Cl2(g)", "rev-vdW-DF2": [2.59, 2.59, -9.0, -4.4, -1.2], "r²SCAN+rVV10": [2.32, 2.32, -6.1, -2.0, 0.9], "optB88-vdW": [2.69, 2.69, -10.1, -5.3, -1.9], "RPBE": [0.89, 0.89, 9.1, 10.6, 11.6], "log10_prefactor": 18.4}], "SiH4*": [{"step": "SiH4* → SiH3* + H*", "values": "as above"}, {"step": "SiH4* + Cl* → SiH3* + HCl*", "rev-vdW-DF2": [0.63, 1.02, 2.9, 4.7, 6.0], "r²SCAN+rVV10": [0.63, 1.17, 1.3, 3.3, 4.8], "optB88-vdW": [0.73, 1.04, 2.7, 4.5, 5.8], "RPBE": [0.56, 1.01, 3.0, 4.8, 6.0], "bonds_at_the_saddle": "Si–H 3.00 Å, H–Cl 1.44 Å", "log10_prefactor": 13.6}, {"step": "SiH4* → SiH4(g)", "rev-vdW-DF2": [1.7, 1.7, -2.0, 1.0, 3.2], "r²SCAN+rVV10": [2.01, 2.01, -5.3, -1.7, 0.8], "optB88-vdW": [1.55, 1.55, -0.4, 2.4, 4.3], "RPBE": [1.1, 1.1, 4.4, 6.3, 7.6], "log10_prefactor": 16.0}], "tmeda*": [{"step": "tmeda* → CH3N(CH3)CH2CHN(CH3)CH3* + H*", "rev-vdW-DF2": [0.39, 1.18, 2.7, 4.7, 6.0], "r²SCAN+rVV10": [0.36, 1.16, 3.0, 4.8, 6.2], "optB88-vdW": [0.49, 1.34, 1.1, 3.3, 4.9], "RPBE": [0.48, 1.32, 1.3, 3.5, 5.0], "bonds_at_the_saddle": "C–H 1.54 Å", "log10_prefactor": 15.1}, {"step": "tmeda* → tmeda(g)", "values": "as above"}]}, "the_precursor_alone": {"about": "One dose and purge of the precursor on the clean face at 400 °C, in rev-vdW-DF2's simulation.", "gases_given_off_less_taken_up_per_nm2": {"Ni(tmeda)Cl2(g)": -15, "tmeda(g)": 12, "H2(g)": 5.1, "SiCl4(g)": 5.0, "HCl(g)": 2.4, "HCN(g)": 1.5, "CH3N(CH3)CHCHN(CH3)CH3(g)": 1.4}, "left_on_each_nm2": {"Ni*": 3.8, "NiCl2*": 2.8, "C2*": 1.2, "Cl*": 0.53, "NiCl*": 0.11}, "one_of_its_routes": "Ni(tmeda)Cl2(g) → NiCl2* + tmeda(g)", "steps": [{"step": "Ni(tmeda)Cl2(g) → Ni(tmeda)Cl2*", "values": "as above"}, {"step": "Ni(tmeda)Cl2* → NiCl2* + tmeda*", "values": "as above"}, {"step": "tmeda* → tmeda(g)", "values": "as above"}]}, "by_thermodynamics": {"about": "Each reactant's most favourable overall reaction by itself or with the film, whatever its rate, among the calculated solids and this network's gases, by rev-vdW-DF2's free energy at 300 °C.", "Ni(tmeda)Cl2": {"reaction": "74/7 Ni2Si(s) + Ni(tmeda)Cl2(g) → 5/7 Ni31Si12(s) + 1/2 Si3N4(s) + 2 C(s) + 1/2 SiCl4(g) + 4 CH4(g)", "electronic energy, and free energy at 200, 300 and 400 °C with each gas at 1 bar, in eV": {"rev-vdW-DF2": [-4.79, -7.53, -8.01, -8.48], "r²SCAN+rVV10": [-4.49, -7.23, -7.71, -8.18], "optB88-vdW": [-5.32, -8.06, -8.54, -9.01], "RPBE": [-4.91, -7.65, -8.13, -8.6]}, "agreement": "The functionals agree on the sign at 300 °C, where they differ by up to 0.83 eV, or 10% of its mean size."}, "SiH4": {"reaction": "Ni2Si(s) + SiH4(g) → 2 NiSi(s) + 2 H2(g)", "electronic energy, and free energy at 200, 300 and 400 °C with each gas at 1 bar, in eV": {"rev-vdW-DF2": [-0.6, -1.09, -1.18, -1.27], "r²SCAN+rVV10": [-0.51, -1.0, -1.09, -1.19], "optB88-vdW": [-0.48, -0.97, -1.06, -1.16], "RPBE": [-0.32, -0.81, -0.9, -0.99]}, "agreement": "The functionals agree on the sign at 300 °C, where they differ by up to 0.28 eV, or 26% of its mean size."}}, "decomposition_in_the_gas": {"method": "Single points in Gaussian bases in our DFT code, on PBE0-D3(BJ) structures, for the single steps that a search with the learned potential OrbMol-v2 found likeliest. Saddles have transition-state theory's rates, and bonds that break without one a ceiling, from rejoining at every collision. The rates are for 10 Pa of the vapour in 100 Pa of N2, and are forward ones alone, so less is lost where the products rejoin. Surfaces, chains and routes of several steps aren't counted, and can be far faster. Against 5 measured rates of silanes' and aluminium alkyls' eliminations at high pressure, the rates were off by a mean factor of 18.1 in ωB97M-V, 19.8 in PBE0-D3(BJ) and 86.0 in r²SCAN-D4. As free-energy barriers, in ωB97M-V, 8 differences between them of over 0.2 eV (0.68 on average) were 29% off, and 100% had the right sign. So ωB97M-V missed our pass mark (tenfold, with differences under 50% off and 85% right in sign). No transition metal's rate was checked, nor the slowing at low pressure. These rates aren't in the simulation.", "Ni(tmeda)Cl2": {"fastest_at_400_°C": "Ni(tmeda)Cl2 → NiCl2 + tmeda", "doubts": ["Some of these results are doubtful; see the notes after them."], "log10 of a ceiling on the calculated channels' forward rate per second at 200, 300 and 400 °C": {"ωB97M-V": [-6.5, -2.2, 0.9], "PBE0-D3(BJ)": [-5.7, -1.5, 1.4], "r²SCAN-D4": [-5.7, -1.4, 1.5], "ωB97M(2)": [-7.6, -3.0, 0.1], "CCSD(T)": [-9.4, -4.5, -1.1]}, "notes_on_the_results": {"doubts": ["ωB97M-V's energy of Ni(tmeda)Cl2 → NiCl2 + tmeda is 26 kJ/mol below CCSD(T)'s 269 (both electronic), so the main value is unsure."]}}, "SiH4": {"fastest_at_400_°C": "SiH4 → SiH2 + H2", "doubts": ["This molecule is one of the check's. At 837 °C and high pressure, ωB97M-V's rate for single molecules is 7.4 times too slow."], "log10 of the calculated channels' forward rate per second at 200, 300 and 400 °C": {"ωB97M-V": [-13.9, -9.4, -6.3], "PBE0-D3(BJ)": [-14.8, -10.2, -6.9], "r²SCAN-D4": [-15.2, -10.5, -7.2], "ωB97M(2)": [-14.9, -10.2, -7.0], "CCSD(T)": [-14.4, -9.8, -6.7]}}}}, "simulated_growth": {"about": "Simulated every 25 °C. Growth is the metal's atoms a nm² in the last cycle, and counts from 0.15. It's unlimited, as in chemical vapour deposition, if it's over 30 or if a dose of the precursor by itself still deposits over a quarter as much after 200 to 1,900 s of it, on the shared steps, which lack any traps or routes that this cycle's add. That deposit may then still be changing, by tenfold or more. What one reactant deposits otherwise is named at about that share, and etching is a net loss of the metal. Such rates assume an endless supply of gas. Self-limited growth needn't be saturated, since the cycle may clear the residues that stop a reactant by itself. A window is where growth is self-limited, the metal's share of the deposit is within 9 at.% of the film's, the precursor doesn't go on depositing with its residues, and no foreign solid is named. One is named only if it's favoured at the end of every dose (in unlimited growth, of the precursor's), among the elements and the incomplete set of compounds, nearly all binary, that were calculated. The face also has to hold over one atom a nm² of each of its foreign elements, even if only in whole ligands, so a solid may be favoured within a window too. Of several, the one that gains most for each of its atoms is named, though another may be more stable. Where the cycles swing, and no solid passes that test in all of them, one that passes it in over half of them is named. All four functionals put every checked deposition from a halide, a carbonyl or RuO4 too far uphill, by about half of its enthalpy's mean size, so a lack of growth, or etching, may be false even where they agree.", "doubt": "Any metal from the precursor by itself grows at this compound face's rates, though it would soon cover the face, so such growth may be false. The precursor's carbon has no sink in the model's main runs, so any that stays shuts the face, and limits the growth by assumption. A lack of deposition by the precursor alone, or a window's upper end, is therefore no sign that it's stable. In the other limit, if its carbon can also become graphite with no barrier, which may be too easy, the precursor alone first goes on depositing at 350 °C in rev-vdW-DF2. Only bare C atoms and chains become graphite, so any other fragments can jam the face, and delay that by over 100 K. NiCl2 leaves as fast as its vapour pressure in the model allows at 350 to 375 °C in r²SCAN+rVV10. That rate is an upper bound, and the pressure can be several powers of ten off, so any etching, onset or end of growth there is unsure. Each functional takes free Ni(tmeda)Cl2 at its own lowest spin, with 0 unpaired electrons in rev-vdW-DF2, but 2 in r²SCAN+rVV10 and 2 in RPBE. On the face they all began from rev-vdW-DF2's spin, so one that favours another may bind it too weakly, by up to several tenths of an eV. At 50 °C in r²SCAN+rVV10 the cycles don't settle, but swing, and their mean is given. Such swings need the model's uniform layer, and may not be real. In rev-vdW-DF2 at 50 to 400 °C a dose converts or removes nearly all of the main solid in the one layer within reach, so with a deeper reach it might go on. Near or below the simulated amounts of Si*, DFT's layers rebuild the face or react, so their saturation is unsure, and a real face may go on reacting.", "rev-vdW-DF2": {"outcomes": {"50 to 275 °C": "self-limited growth, off the film's composition; a dose converts or removes nearly all of the main solid within reach, so the amounts may depend on that assumed depth", "300 to 625 °C": "unlimited growth, off the film's composition, with solid C favoured; a dose converts or removes nearly all of the main solid within reach, so the amounts may depend on that assumed depth", "650 °C": "unlimited growth, off the film's composition, with solid C favoured"}, "°C": [100, 150, 200, 250, 300, 350, 400], "Ni in a cycle": [21, 24, 28, 29, 31, 46, 47], "Si in a cycle": [41, 48, 56, 58, 62, 92, 95], "Ni from the precursor alone, with no sink for its carbon": [0, 0, 0.014, 0.013, 0.073, 0.71], "Ni from the precursor alone, if its residues can form solids, and its carbon graphite, with no barrier": [0, 0, 0.014, 0.012, 0.074, 0.73], "C left in broken ligands by its first dose": [0.017, 0, 0.73]}, "r²SCAN+rVV10": {"outcomes": {"50 °C": "self-limited growth, off the film's composition", "75 to 300 °C": "self-limited growth, off the film's composition; a dose converts or removes nearly all of the main solid within reach, so the amounts may depend on that assumed depth", "325 to 650 °C": "unlimited growth, off the film's composition, with solid C favoured; a dose converts or removes nearly all of the main solid within reach, so the amounts may depend on that assumed depth"}, "°C": [100, 150, 200, 250, 300, 350, 400], "Ni in a cycle": [17, 22, 24, 29, 29, 32, 50], "Si in a cycle": [35, 45, 47, 58, 59, 63, 100], "Ni from the precursor alone, with no sink for its carbon": [0, 0, 0, 0.021, 0, 0.011, 0.044], "Ni from the precursor alone, if its residues can form solids, and its carbon graphite, with no barrier": [0, 0, 0, 0.019, 0, 0.011, 0.045], "where_the_layer_swings_from_cycle_to_cycle_so_that_the_last_ones'_mean_is_given": "50 °C", "C left in broken ligands by its first dose": [0, 0.012, 0.01, 0.22, 0.99, 2.2]}, "optB88-vdW": {"outcomes": {"50 to 250 °C": "self-limited growth, off the film's composition; a dose converts or removes nearly all of the main solid within reach, so the amounts may depend on that assumed depth", "275 to 325 °C": "unlimited growth, off the film's composition; a dose converts or removes nearly all of the main solid within reach, so the amounts may depend on that assumed depth", "350 to 650 °C": "unlimited growth, off the film's composition, with solid C favoured; a dose converts or removes nearly all of the main solid within reach, so the amounts may depend on that assumed depth"}, "°C": [100, 150, 200, 250, 300, 350, 400], "Ni in a cycle": [22, 26, 27, 29, 44, 45, 45], "Si in a cycle": [43, 51, 54, 58, 88, 91, 89], "Ni from the precursor alone, with no sink for its carbon": [0, 0, 0, 0, 0.022, 0.075, 0.26], "Ni from the precursor alone, if its residues can form solids, and its carbon graphite, with no barrier": [0, 0, 0, 0, 0.022, 0.076, 0.27], "C left in broken ligands by its first dose": [0, 0, 0, 0.01, 0.15, 0.65, 1.5]}, "RPBE": {"outcomes": {"50 to 650 °C": "self-limited growth, off the film's composition; a dose converts or removes nearly all of the main solid within reach, so the amounts may depend on that assumed depth"}, "°C": [100, 150, 200, 250, 300, 350, 400], "Ni in a cycle": [17, 20, 20, 20, 20, 21, 20], "Si in a cycle": [35, 39, 40, 40, 40, 41, 41], "Ni from the precursor alone, with no sink for its carbon": [0, 0, 0, 0, 0, 0, 0], "Ni from the precursor alone, if its residues can form solids, and its carbon graphite, with no barrier": [0, 0, 0, 0, 0, 0, 0], "C left in broken ligands by its first dose": [0, 0, 0, 0, 0, 0, 0]}, "rev-vdW-DF2, if every adsorbate crowds every other": {"50 to 650 °C": "no growth of Ni2Si"}, "rev-vdW-DF2, if a metal atom can join or leave the film with one halogen, as at a kink": {"50 to 275 °C": "self-limited growth, off the film's composition; a dose converts or removes nearly all of the main solid within reach, so the amounts may depend on that assumed depth", "300 to 625 °C": "unlimited growth, off the film's composition, with solid C favoured; a dose converts or removes nearly all of the main solid within reach, so the amounts may depend on that assumed depth", "650 °C": "unlimited growth, off the film's composition, with solid C favoured"}}, "one_simulated_cycle": {"about": "Cycle 100 of rev-vdW-DF2's simulation at 175 °C, on each nm². Only the largest amounts are given.", "doses": [{"dose": "Ni(tmeda)Cl2", "gases_given_off_less_taken_up": {"Ni(tmeda)Cl2(g)": -26, "tmeda(g)": 26, "SiCl4(g)": 7.3, "SiCl2(g)": 3.5, "SiHCl3(g)": 0.57, "CH3N(CH3)CHCHN(CH3)CH3(g)": 0.25, "H2(g)": 0.03}, "left_after_its_purge": {"SiCl3*": 3.2, "NiCl2*": 3.1, "Cl*": 1.2, "Ni*": 0.052}, "change_in_solids": {"NiSi2(s)": -5.0, "Ni31Si12(s)": 0.83, "Ni3Si(s)": 0.66, "Ni2Si(s)": 0.22}}, {"dose": "SiH4", "gases_given_off_less_taken_up": {"H2(g)": 140, "SiH4(g)": -71, "SiCl2(g)": 5.1, "SiHCl3(g)": 1.2, "SiH2Cl2(g)": 0.38, "HCl(g)": 0.037, "C2H4(g)": 0.012}, "left_after_its_purge": {"Si*": 15, "Cl*": 2.4}, "change_in_solids": {"NiSi2(s)": 31, "Ni31Si12(s)": -0.83, "Ni3Si(s)": -0.66, "Ni2Si(s)": -0.22}}]}, "simulated_window_up_to_400_°C": {"rev-vdW-DF2": "none", "r²SCAN+rVV10": "none", "optB88-vdW": "none", "RPBE": "none", "agreement": "No functional has one.", "rev-vdW-DF2, if every adsorbate crowds every other": "none", "rev-vdW-DF2, if a metal atom can join or leave the film with one halogen, as at a kink": "none", "self-limited growth, without the window's other conditions": {"rev-vdW-DF2": "50 to 275 °C", "r²SCAN+rVV10": "50 to 300 °C", "optB88-vdW": "50 to 250 °C", "RPBE": "50 to 400 °C"}}}